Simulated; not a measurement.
{"formula": "BaFe2Se3", "space_group": "Pnma", "property": "relaxed structure and ground state", "method": {"name": "vdW-DF2", "program": "VASP 6.6.1", "in_general": "The crystal is relaxed with density functional theory in VASP, a plane-wave PAW code, using vdW-DF2, a nonlocal van der Waals functional, with spin. DFT starts from a learned potential's guess (PET-MAD or PET-OMat) where that lies near the starting structure, and from the starting structure too where the guess goes far. A few collinear magnetic orders are tried wherever a moment survives, and the relaxation keeps the starting symmetry unless such an order lowers it. All this is at 0 K, for perfectly ordered crystals, without zero-point energy, spin–orbit coupling or a Hubbard U. VASP gives the energies, forces and stresses, and our own optimiser moves the atoms and the cell, with the stress corrected for the finite cutoff.", "caveats": ["This functional's exchange is a GGA's, which makes a magnetic insulator's gap far too narrow, or closes it. In our test rev-vdW-DF2 gave NiCl₂ 1.0 eV, where HSE06 gave 4.2."]}, "notes": ["This functional's exchange is a GGA's, which makes a magnetic insulator's gap far too narrow, or closes it. In our test rev-vdW-DF2 gave NiCl₂ 1.0 eV, where HSE06 gave 4.2."], "values": {"volume_Å3_per_atom": 27.71, "density_g_per_cm3": 4.85, "formation_energy_eV_per_atom": -0.909, "band_gap_eV": 0.46, "least_direct_gap_eV": 0.46, "magnetic_order": "antiferromagnetic", "net_spin_moment_μB_per_formula_unit": 0.0, "largest_atomic_spin_moment_μB": 2.94}, "structure": {"cell": {"a": 12.54, "b": 5.508, "c": 9.629}, "sites": [["Ba", "4c", 0.181, 0.25, 0.0214], ["Fe", "8d", 0.0127, 0, 0.3406], ["Se", "4c", 0.1115, 0.25, 0.5163], ["Se", "4c", 0.3442, 0.25, 0.7377], ["Se", "4c", 0.4143, 0.25, 0.3305]], "relaxed_in": "vdW-DF2", "starting_structure": "a measured one from the Crystallography Open Database", "before_relaxation": {"space_group": "Pnma", "cell": {"a": 12, "b": 5.471, "c": 9.216}, "sites": [["Ba", "4c", 0.1841, 0.25, 0.0106], ["Fe", "8d", 0.0053, 0.0007, 0.3546], ["Se", "4c", 0.1273, 0.25, 0.5071], ["Se", "4c", 0.3569, 0.25, 0.7305], ["Se", "4c", 0.3981, 0.25, 0.3174]]}}, "measured": ["Measured at 300 K: a = 12.000 Å, b = 5.471 Å and c = 9.216 Å (Caron et al., Physical Review B, 2011; COD 1504313). The relaxed volume is 9.9% larger. In the measured cell, the relaxed fractional coordinates put every atom within 0.23 Å of its measured place. One Ba atom's 2 nearest Fe in the measured crystal lie at a mean of 4.06 Å, and in the relaxed one the same atoms lie at a mean of 3.97 Å. Either the calculation or the measurement may be at fault, since published coordinates are often much less sure than the cell."], "notes_on_the_results": {"notes": ["Relaxed BaFe₂Se₃: space group Pnma, 24 atoms in the primitive cell, 27.71 Å³ per atom, 4.85 g/cm³", "Neighbours: Ba has 9 Se at 3.41 to 4.17 Å and 2 Fe at 3.97 Å [3 more Se at 4.85 to 4.94 Å]. Fe has 4 Se at 2.47 to 2.51 Å and 3 Fe (2 at 2.75 and 1 at 3.09 Å) [FeSe₄ tetrahedron, angles 103 to 114°]. Se1 has 4 Fe (2 at 2.49 and 2 at 2.51 Å) and 2 Ba at 3.79 Å. Se2 has 2 Fe at 2.47 Å (68° apart) and 3 Ba (1 at 3.41 and 2 at 3.47 Å). Se3 has 2 Fe at 2.48 Å (68° apart) and 4 Ba (2 at 3.52, 1 at 3.64 and 1 at 4.17 Å).", "Formation energy: −0.909 eV per atom, from bcc Ba (space group Im-3m), ferromagnetic bcc Fe (space group Im-3m) and trigonal Se (space group P3_121).", "Magnetism: antiferromagnetic, with no net moment. Spins are parallel out to 2.75 Å, and opposed in all of the Fe–Fe pairs at 3.09 Å and in all at 4.14 Å. The spins form (001) layers 1.7 to 3.1 Å apart, two up and two down. The moments within atomic spheres, whose radii are about 0.4 of each atom's shortest bond and so grow with it, are Fe ±2.94, Se2 ±0.13, Se3 ±0.13 μB.", "This is the lowest state found from 34 collinear starts. On one structure close to the final one, rougher runs with fewer k-points give the states these energies in meV per Fe, by the share of Fe–Fe pairs that are opposed: none at 2.75 Å, all at 3.09 Å, half at 6.51 Å and all at 6.57 Å, −231; this order (none at 2.75 Å, all at 3.09 Å, none at 6.51 Å and all at 6.57 Å), −231; none at 2.75 Å, all at 3.09 Å, half at 6.51 Å and none at 6.57 Å, −226; half at 2.75 Å, half at 3.09 Å, half at 6.51 Å and half at 6.57 Å, −203; all at 2.75 Å, all at 3.09 Å, none at 6.51 Å and all at 6.57 Å, −84; parallel, 0. With each relaxed and with the full k-points, this state lies 133 meV per Fe below parallel spins. The list leaves out further states, from −177 up. In the list, the states at −203 and 0 are metals.", "Band gap (vdW-DF2): 0.46 eV, direct, at the zone-boundary point k = (0, 0, 0.5). Here k is in the reciprocal axes of the conventional cell."]}, "run_times": {"this_calculation": ["VASP, vdW-DF2 single point, 39 runs: from 4.4 min (24 atoms, 8 k-points, spin-polarised, light settings) to 77 min (48 atoms, 20 k-points, spin-polarised, light settings) on 32 vCPUs, summing to 12 h.", "The learned potential PET-OMat, finite-difference Hessian to precondition DFT's relaxation, 7 runs: from 10 s (24 atoms) to 18 s (48 atoms) on 4 vCPUs, summing to 95 s.", "VASP, vdW-DF2 relaxation, 7 runs: from 31 min (24 atoms, 16 k-points, spin-polarised, 7 steps) to 5.8 h (48 atoms, 15 k-points, spin-polarised, 9 steps) on 32 vCPUs, summing to 10 h.", "VASP, vdW-DF2 single point with band energies (24 atoms, 36 k-points, bands at 72 k-points, spin-polarised): 46 min on 32 vCPUs (Intel Xeon).", "Together these used 735 vCPU-hours."]}}